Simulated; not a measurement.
{"formula": "Rb3TcO3", "space_group": "Cmcm", "property": "altermagnetism and spin splitting", "method": {"name": "r²SCAN", "program": "dft", "known_error": "Its classing of a given order agreed with a second analysis for all 137 antiferromagnets in our tests, so it is as sure as the calculated order and structure."}, "notes": ["The remaining notes are on the crystal's structure and ground state.", "r²SCAN can choose the wrong magnetic order, or give one to a crystal that really has none."], "caution": "The crystal's structure or ground state is in some doubt; see the notes after the results.", "values": {"is_altermagnet": false, "largest_spin_moment_within_a_sphere_μB": 0.9}, "structure": {"cell": {"a": 9.413, "b": 11.673, "c": 5.889}, "sites": [["Rb", "4c", 0, 0.1071, 0.25], ["Rb", "8g", 0.1995, 0.3879, 0.25], ["Tc", "4c", 0, 0.705, 0.25], ["O", "4c", 0, 0.8627, 0.25], ["O", "8g", 0.1714, 0.6307, 0.25]], "relaxed_in": "r²SCAN", "starting_structure": "a calculated one from the Alexandria database"}, "ground_state": {"method": "r²SCAN", "program": "dft", "energy_above_hull_meV_per_atom": 0, "magnetic_order": "antiferromagnetic"}, "notes_on_the_results": {"notes": ["In the calculated order, spins are opposed in all of the Tc–Tc pairs at 5.62 Å and in all at 5.65 Å. The real crystal's pattern can be another.", "It isn't an altermagnet, since an inversion takes one spin's atoms to the other's, which makes the two spins' bands the same at every k-point. None of the orders that were searched is one.", "The remaining notes are on the crystal's structure and ground state.", "The crystal's relaxation began in space group P2_1/m with 14 atoms in the primitive cell, and ended within 0.03 Å of the higher symmetry of space group Cmcm.", "Without a U, the gap in r²SCAN of a compound with moments on an open d shell can be several times too narrow."]}}